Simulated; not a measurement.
{"formula": "Co2Sc3B2N3", "space_group": "I4/mmm", "property": "orbital make-up of the electronic states", "method": {"name": "r²SCAN, with Löwdin's projections of the states", "program": "our DFT code", "known_error": "In our tests on 61 crystals, our DFT code and VASP agreed within 0.05 eV on a centre and 1 point on a share nine times in ten, but another choice of orbitals often changes a share by 10 to 60% of itself, and typically moves a centre by 0.1 eV, or by 0.3 for an early metal's d and 0.7 for a metal's p."}, "notes": ["Our DFT code projects the states on free atoms' orbitals, made orthogonal by Löwdin's method, and our own script averages over energy, so counts and shares are approximate.", "A shell's centre is the mean energy of the middle 80% of its filled states, over all its element's atoms, and its marks are the means around their 10% and 90% points. Its count includes its share of the bonds, so a formally empty shell has one too.", "What a shell has below the lowest energy that is counted, as in the 2s bands of N, O and F, is left out, so its count can be short.", "Energies are from the Fermi level, and states are counted down to −12 eV. A shell may have gaps between its marks, so its centre is a mean and needn't be a level. Weight in a distant band can pull a mark far out, and the centre too.", "Densities of states are of both spins, and are converged to about 5%, except beside narrow peaks and in dips. Those at the Fermi level are averaged over about 0.1 eV, so beside a steep edge they take in its tail.", "The rest of the states lies in shells that aren't named, such as most elements' outer s, or in no orbital, as between the atoms. Most metals' empty p shells aren't projected on, so their neighbours' counts and shares take in part of that weight.", "The d shell of Sc is wide enough to take in part of the neighbours' states, so its weight in the filled states and at the Fermi level can be too high."], "caution": "The crystal's structure or ground state is in some doubt; see the notes after the results.", "structure": {"cell": {"a": 3.272, "c": 19.143}, "sites": [["Co", "4d", 0, 0.5, 0.25], ["Sc", "2a", 0, 0, 0], ["Sc", "4e", 0, 0, 0.3828], ["B", "4e", 0, 0, 0.1888], ["N", "2b", 0, 0, 0.5], ["N", "4e", 0, 0, 0.1115]], "relaxed_in": "r²SCAN", "starting_structure": "a calculated one from the Alexandria database"}, "values": {"filled_shells": {"Co 3d": {"electrons_per_atom": 7.9, "centre_eV": -2.18, "lower_mark_eV": -4.9, "upper_mark_eV": -0.5}, "Sc 3d": {"electrons_per_atom": 1.5, "centre_eV": -3.78, "lower_mark_eV": -6.8, "upper_mark_eV": -1.3}, "B 2p": {"electrons_per_atom": 2.4, "centre_eV": -4.67, "lower_mark_eV": -7.2, "upper_mark_eV": -1.3}, "N 2p": {"electrons_per_atom": 4.2, "centre_eV": -4.46, "lower_mark_eV": -7.0, "upper_mark_eV": -2.2}}, "states_at_the_fermi_level_per_eV_per_atom": 0.23, "mean_states_per_eV_per_atom_in_ranges_from_the_fermi_level": {"−1.5 to 0 eV": 0.44, "−0.3 to 0 eV": 0.31, "0 to 0.3 eV": 0.21, "0 to 1.5 eV": 0.33}, "shares_at_the_fermi_level_percent": {"Co 3d": 65, "Sc 3d": 23, "B 2p": 5, "N 2p": 4, "the rest": 3}, "states_at_the_fermi_level_per_eV_per_atom_of_its_element": {"Co 3d": 0.75, "Sc 3d": 0.18, "B 2p": 0.057, "N 2p": 0.03}}, "ground_state": {"method": "r²SCAN", "program": "our DFT code", "energy_above_hull_meV_per_atom": 64, "magnetic_order": "ferromagnetic", "kind_of_order_is_decided_in_this_method": false}, "notes_on_the_results": {"notes": ["Within 1.5 eV of the Fermi level the density of states, per eV and atom and averaged over about 0.1 eV, is highest (0.55) at −0.85 eV. Within 1.5 eV of the Fermi level it is lowest (0.21) at +0.15 eV.", "The remaining notes are on the crystal's structure and ground state.", "The magnetic order is undecided, since the lowest states are too close to rank with confidence. DFT often gives a metal weak moments that the real one lacks, so this one's may not be real."]}, "run_times": {"this_property": ["Our DFT code, r²SCAN single point with density of states (10 atoms, 11×11×11 k-mesh, 20×20×20 k-mesh for the density of states, spin-polarised): 71 s on 16 vCPUs (AMD EPYC)."]}}